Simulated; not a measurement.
{"formula": "Rb2IBr8", "space_group": "P-1", "property": "refractive index and optical absorption", "method": {"name": "r²SCAN+rVV10 by independent particles, moved to HSE06's gap, without excitons, local fields, phonons or spin–orbit coupling", "program": "dft", "known_error": "We have no test on magnets, and in our tests on 54 other crystals with direct gaps over 1.2 eV, it missed the refractive index measured below the gap by 3% on average."}, "notes": ["The onsets share the error of HSE06's gap. We have no test on such magnets, and in our tests on 44 magnetic insulators of 3d metals HSE06 missed the measured gap by 0.7 eV on average.", "The remaining notes are on the crystal's structure and ground state.", "r²SCAN+rVV10 can choose the wrong magnetic order, or give one to a crystal that really has none."], "caution": "Some of these results are doubtful; see the notes after them.", "values": {"refractive_index_at_long_wavelengths": 2.76, "electronic_permittivity": 7.94, "refractive_index_at_589_nm": 2.11, "refractive_index_at_589_nm_by_polarisation": {"at 25° from c": 1.06, "at 30° from a": 1.89, "at 12° from b": 3.38}, "birefringence_at_long_wavelengths": 1.334, "birefringence_at_589_nm": 2.32, "abbe_number": null, "onset_of_direct_absorption_at_1_per_μm_eV": 0.76, "onset_above_band_gap_eV": 0.04, "onset_of_direct_absorption_at_10_per_μm_eV": 0.77, "direct_absorption_at_589_nm_per_μm": 6.1, "efficiency_of_an_ideal_solar_cell_0.5_μm_thick_by_direct_absorption_percent": 23.0}, "structure": {"cell": {"a": 6.1, "b": 8.2, "c": 7.892, "alpha": 86.03, "beta": 84.63, "gamma": 92.72}, "sites": [["Rb", "2i", 0.2229, 0.3941, 0.733], ["I", "1a", 0, 0, 0], ["Br", "2i", 0.2443, 0.7415, -0.0284], ["Br", "2i", 0.2665, 0.0732, 0.357], ["Br", "2i", 0.2621, 0.3821, 0.2828], ["Br", "2i", 0.2731, 0.7679, 0.4276]], "relaxed_in": "r²SCAN+rVV10", "starting_structure": "a calculated one from the Alexandria database"}, "ground_state": {"method": "r²SCAN+rVV10", "program": "dft", "energy_above_hull_meV_per_atom": 78, "magnetic_order": "antiferromagnetic"}, "notes_on_the_results": {"notes": ["Every transition is moved up by 0.41 eV, which makes the least direct gap 0.76 eV, as in HSE06. The band gap in HSE06 is 0.72 eV, and without phonons nothing is absorbed between the two.", "The transition across r²SCAN+rVV10's least direct gap is weak: its Kane energy 2|p|²/m is 0.05 eV, as a mean over polarisations. The first transition at that point whose mean Kane energy is 1 eV or more lies 2.52 eV higher. But absorption is strong just above that gap, so the transition across the least direct gap doesn't describe the edge.", "Up to 8 eV, the mean ε₂, smoothed by 0.1 eV, has peaks of 8.1 at 1.0 eV and 9.7 at 3.1 eV.", "Light of 589 nm lies above the direct gap, so the index there is the real part of a complex one, which we haven't tested and which can change fast with the wavelength. The mean index rises by 0.4801 from 656 to 486 nm, for an Abbe number of 2.3, which doesn't count, since the crystal absorbs at or near those wavelengths.", "The mean indices, the absorption, its onsets and the efficiency are from n and k averaged over the three principal polarisations, whose permittivities are the eigenvalues of the complex tensor. The electronic permittivity is the mean of those eigenvalues in the static limit, and so needn't be the mean index squared. At 589 nm the three polarisations have indices of 1.07, 1.89 and 3.38, and coefficients 4πk/λ of 15, 0.94 and 2.0 per μm. Where the polarisations differ much, a real film or powder can be far from their mean, depending on its grains' size and orientation.", "Sunlight (AM1.5G) offers 59.7 mA/cm² above the band gap of 0.72 eV, of which a film 500 nm thick on a mirror, with no reflection at its front, absorbs 56.8. With only the radiative loss of a perfect absorber with that gap, a film's efficiency would be 23.0%. That is as uncertain as the absorption near the edge.", "At photon energies where a polarisation has a negative ε₁ and an ε₂ under 0.05, it reflects light and hardly absorbs it, so its k counts as zero in the absorption, the onsets and the efficiency.", "The shift exceeds the gap that it corrects, so the strength of the absorption near the edge is uncertain. Where that absorption is strong, the index is uncertain too, even at long wavelengths. In a magnet one shift for all transitions is crude, and those within an ion's own shell, which colour many such crystals, are missing. Local fields, which are strong in a molecule or a molecular ion, would lower the index most along its bonds, and can halve the birefringence. If p, d or f levels of I form a band edge, spin–orbit coupling mixes them, which can brighten a weak or forbidden transition, though not one that parity forbids.", "The remaining notes are on the crystal's structure and ground state.", "The crystal's relaxation moved far from the starting structure.", "In r²SCAN+rVV10, a gap as narrow as this crystal's is often half the real one, or less."]}, "run_times": {"this_property": ["HSE06 single point with band energies, 5 runs (22 atoms, 12 k-points, spin-polarised): from 59 s (bands at 4 k-points) to 87 s (bands at 15 k-points) on 32 vCPUs (Intel Xeon), summing to 6.2 min.", "r²SCAN+rVV10 single point with independent-particle optics (22 atoms, 60 k-points, 224 bands, k·p interpolation between the k-points, spin-polarised): 2.1 min on 16 vCPUs (Intel Xeon).", "r²SCAN+rVV10 single point with independent-particle optics (22 atoms, 60 k-points, 1 k-point for the optics, 30 empty bands, spin-polarised): 82 s on 16 vCPUs (Intel Xeon).", "Together these used 4.3 vCPU-hours."]}}